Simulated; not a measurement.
{"material": "amorphous Al₀.₈La₀.₂O₁.₀₉N₀.₂₇ on 4H-SiC", "family": "amorphous insulators on GaN and silicon carbide", "design": {"channel": "4H-SiC", "host": "Al", "guest": "La", "share": 0.2, "nitrogen": 0.2}, "what": "one cell of amorphous Al₀.₈La₀.₂O₁.₀₉N₀.₂₇", "formula": "Al40La10N14O54", "method": "Quenched from the melt with the learned potential PET-MAD, which also gave the vibrations, and relaxed with its cell in r²SCAN (our DFT code). The gap with vibrations is from one snapshot, so its difference from the gap at rest is noisy. A gap is at Γ. It passes over one filled level for every 20 anions, and up to as many empty ones that are spread over fewer than ten atoms. Our DFT code is version 0.2.0, and VASP is version 6.6.1, in our patched build r10. PET-MAD gives forces in two ways, as the gradient of its energy and by a quicker direct prediction, which needn't agree with it. This cell was quenched with the gradient, and the glasses in the method's own check against measurements with the direct forces. The optical permittivity is from r²SCAN in VASP.", "check_against_measurements": {"summary": "Barriers for holes were compared with 18 photoemission values from three groups, mostly of simple oxides on GaN. A change of insulator within one group's values was 0.63 eV off, against 1.03 eV for predicting no change, but among the metal oxides alone it was hardly better than predicting no change. Barriers for electrons failed the same check (1.6 eV off, no better than no change), and oxynitrides, the interface's own dipole and the other properties are unchecked.", "properties": {"barrier for holes": {"bar": "missed, with an error in a change of 0.63 eV, where 0.5 was allowed and predicting no change gives 1.03", "least_change_taken_as_resolved": "0.65 eV"}}, "failed": {"barrier for electrons": "an error in a change of 1.63 eV, against a bar of 0.50 and 1.60 for predicting no change"}}, "known_limit": "Against 12 measured cases on GaN and SiC, ten of this method's conduction edges were within about 0.8 eV, as often high as low. MgO's was about 3 eV too low, and that of an oxide of Al and Ti 1.5 eV too high. So a change in the barrier for electrons between insulators was no better than predicting none.", "caveats": ["By our own rule, a cell is partly crystallised if its cations' strongest Bragg peak is over half a perfect crystal's. Glassy ones have 0.15 to 0.4 of it, and some lie between.", "The hybrid's gaps of these glasses can miss those of real films by about 2 eV either way. Silica's is 9.9 eV against a measured 8.9 (Afanas'ev and Stesmans, 2000), and MgO's barriers on GaN are 2.3 eV for holes and 0.1 for electrons, against a measured 1.2 and 2.8 (Supardan and colleagues, 2019)."], "quench_ps": 13.8, "partly_crystallised": false, "density_g_cm3": 3.892, "optical_permittivity_zz": 3.411, "gap_ev": {"r2scan": 3.575, "hse06": 4.446, "dielectric_dependent_pbe0": 5.536, "dielectric_dependent_pbe0_with_vibrations": 5.019}, "cations": {"Al": {"anions_around": 4.175, "median_bond_angstrom": 1.809}, "La": {"anions_around": 7.0, "median_bond_angstrom": 2.561}}, "largest_force_left_ev_angstrom": 0.035, "structure_from_learned_potential": {"lattice_angstrom": [[11.4, 0.0, 0.0], [0.0, 11.4, 0.0], [0.0, 0.0, 11.4]], "sites_fractional": [["La", 0.7633, 0.2043, 0.4766], ["Al", 0.9122, 0.4242, 0.2556], ["Al", 0.9035, 0.7546, 0.8972], ["Al", 0.8743, 0.2442, 0.8667], ["La", 0.7217, 0.8207, 0.1449], ["O", 0.2062, 0.6973, 0.1069], ["O", 0.0484, 0.3961, 0.3349], ["O", 0.9976, 0.1984, 0.7771], ["O", 0.3354, 0.8118, 0.7032], ["Al", 0.7453, 0.5047, 0.5743], ["N", 0.9478, 0.2012, 0.0063], ["Al", 0.7018, 0.7422, 0.7065], ["O", 0.6619, 0.7345, 0.3595], ["N", 0.2143, 0.1206, 0.9284], ["Al", 0.8643, 0.1723, 0.156], ["Al", 0.3509, 0.7856, 0.5564], ["O", 0.9154, 0.8043, 0.0447], ["Al", 0.0123, 0.3761, 0.4887], ["N", 0.4046, 0.7897, 0.2325], ["Al", 0.2362, 0.8, 0.9946], ["O", 0.7133, 0.1821, 0.1054], ["N", 0.8132, 0.2986, 0.2701], ["N", 0.0821, 0.9875, 0.6415], ["O", 0.8778, 0.5646, 0.3156], ["O", 0.667, 0.4986, 0.4377], ["N", 0.5624, 0.9824, 0.1711], ["Al", 0.3032, 0.6585, 0.7474], ["O", 0.3002, 0.3059, 0.3316], ["Al", 0.6382, 0.8615, 0.465], ["N", 0.0298, 0.2238, 0.5236], ["O", 0.5829, 0.2159, 0.3242], ["O", 0.1674, 0.591, 0.7781], ["Al", 0.6267, 0.0673, 0.0548], ["O", 0.6037, 0.008, 0.7938], ["O", 0.7232, 0.229, 0.8397], ["O", 0.5391, 0.8134, 0.9951], ["O", 0.8632, 0.3991, 0.8469], ["O", 0.3302, 0.9216, 0.0314], ["Al", 0.2999, 0.1513, 0.31], ["Al", 0.4946, 0.4325, 0.7223], ["O", 0.484, 0.5976, 0.0426], ["La", 0.4742, 0.4006, 0.3977], ["La", 0.9197, 0.8359, 0.5507], ["Al", 0.04, 0.1527, 0.3756], ["Al", 0.4522, 0.1863, 0.6145], ["La", 0.978, 0.5604, 0.7057], ["Al", 0.8671, 0.4878, 0.981], ["Al", 0.9674, 0.9496, 0.0542], ["Al", 0.4568, 0.8837, 0.1113], ["O", 0.1097, 0.9461, 0.1091], ["O", 0.9767, 0.7843, 0.7601], ["O", 0.3109, 0.1084, 0.5953], ["O", 0.4128, 0.0475, 0.3565], ["Al", 0.9824, 0.1192, 0.6375], ["O", 0.0578, 0.6857, 0.4846], ["N", 0.4171, 0.3519, 0.6032], ["Al", 0.3665, 0.6291, 0.1726], ["Al", 0.5665, 0.0599, 0.3103], ["O", 0.2993, 0.6394, 0.5706], ["O", 0.7165, 0.9608, 0.9898], ["O", 0.9329, 0.0475, 0.4114], ["O", 0.655, 0.4471, 0.6926], ["Al", 0.6384, 0.8776, 0.8819], ["Al", 0.2252, 0.0372, 0.0664], ["O", 0.0148, 0.1893, 0.2246], ["Al", 0.5707, 0.1767, 0.8334], ["Al", 0.3742, 0.8965, 0.361], ["N", 0.6958, 0.9867, 0.3758], ["O", 0.8328, 0.0785, 0.6394], ["O", 0.8726, 0.4148, 0.5502], ["O", 0.4342, 0.5659, 0.7776], ["La", 0.3608, 0.2795, 0.0121], ["O", 0.7636, 0.7861, 0.8495], ["La", 0.0412, 0.6907, 0.272], ["O", 0.5661, 0.3881, 0.1623], ["Al", 0.5051, 0.716, 0.3421], ["Al", 0.6931, 0.39, 0.8386], ["N", 0.8009, 0.6415, 0.6313], ["La", 0.1681, 0.5241, 0.9795], ["La", 0.2272, 0.3056, 0.6886], ["O", 0.8689, 0.01, 0.1684], ["O", 0.539, 0.3487, 0.8514], ["Al", 0.7278, 0.5935, 0.3287], ["O", 0.2586, 0.8827, 0.4683], ["Al", 0.0588, 0.1278, 0.9071], ["Al", 0.4807, 0.6772, 0.9026], ["O", 0.7076, 0.4843, 0.9712], ["Al", 0.8455, 0.9682, 0.3195], ["N", 0.6004, 0.1413, 0.5853], ["Al", 0.0358, 0.295, 0.1056], ["O", 0.4276, 0.172, 0.7689], ["O", 0.3023, 0.1266, 0.1613], ["O", 0.9838, 0.9883, 0.8989], ["O", 0.3273, 0.7045, 0.9082], ["Al", 0.1778, 0.5856, 0.4921], ["O", 0.2068, 0.557, 0.3426], ["O", 0.252, 0.3749, 0.8723], ["Al", 0.2098, 0.417, 0.2578], ["O", 0.12, 0.4591, 0.5661], ["O", 0.1763, 0.8668, 0.8727], ["O", 0.693, 0.6067, 0.1773], ["N", 0.9638, 0.4451, 0.1014], ["Al", 0.0637, 0.9088, 0.7838], ["O", 0.8952, 0.8223, 0.325], ["N", 0.7083, 0.8689, 0.6064], ["Al", 0.202, 0.0186, 0.531], ["O", 0.9401, 0.6063, 0.915], ["O", 0.1805, 0.0868, 0.3869], ["Al", 0.6661, 0.2849, 0.2111], ["O", 0.5166, 0.1344, 0.9732], ["O", 0.1781, 0.3349, 0.1194], ["O", 0.4603, 0.5783, 0.3006], ["Al", 0.6839, 0.0219, 0.6566], ["O", 0.3039, 0.4911, 0.1474], ["La", 0.3496, 0.9892, 0.8129], ["Al", 0.6062, 0.516, 0.0891], ["O", 0.567, 0.7531, 0.7904], ["N", 0.4781, 0.8178, 0.4636]]}, "structure_after_r2scan": {"lattice_angstrom": [[11.444, -0.118, 0.286], [-0.118, 11.651, 0.159], [0.286, 0.159, 11.3]], "sites_fractional": [["La", 0.7695, 0.2175, 0.4881], ["Al", 0.923, 0.429, 0.243], ["Al", 0.8933, 0.7541, 0.9035], ["Al", 0.8854, 0.2486, 0.863], ["La", 0.705, 0.8287, 0.1522], ["O", 0.1992, 0.7003, 0.1065], ["O", 0.0608, 0.4078, 0.3231], ["O", 0.0087, 0.1993, 0.7733], ["O", 0.3374, 0.803, 0.709], ["Al", 0.7487, 0.5133, 0.5664], ["N", 0.9546, 0.2028, 0.0028], ["Al", 0.6984, 0.7428, 0.7087], ["O", 0.6546, 0.7283, 0.36], ["N", 0.2144, 0.1045, 0.9312], ["Al", 0.8699, 0.175, 0.1563], ["Al", 0.3484, 0.7907, 0.5598], ["O", 0.9063, 0.8057, 0.0504], ["Al", 0.0141, 0.3847, 0.4799], ["N", 0.395, 0.7929, 0.2447], ["Al", 0.2468, 0.7864, 0.9837], ["O", 0.7174, 0.1795, 0.1141], ["N", 0.8244, 0.3011, 0.2668], ["N", 0.0842, 0.9956, 0.6475], ["O", 0.8752, 0.5676, 0.2891], ["O", 0.6673, 0.4997, 0.4336], ["N", 0.5521, 0.9884, 0.1693], ["Al", 0.3019, 0.6478, 0.7377], ["O", 0.2996, 0.2933, 0.3251], ["Al", 0.6379, 0.8571, 0.4656], ["N", 0.0159, 0.2322, 0.5151], ["O", 0.5917, 0.2126, 0.3352], ["O", 0.174, 0.5615, 0.7727], ["Al", 0.6341, 0.0698, 0.0511], ["O", 0.5967, 0.9904, 0.7976], ["O", 0.7365, 0.2308, 0.8355], ["O", 0.5421, 0.8085, 0.0139], ["O", 0.8806, 0.3998, 0.8366], ["O", 0.3278, 0.9099, 0.0281], ["Al", 0.2999, 0.1417, 0.3074], ["Al", 0.5058, 0.4257, 0.714], ["O", 0.5021, 0.5522, 0.9964], ["La", 0.4741, 0.4023, 0.3861], ["La", 0.9204, 0.8487, 0.5564], ["Al", 0.0388, 0.1516, 0.3755], ["Al", 0.4502, 0.1893, 0.6234], ["La", 0.9737, 0.5765, 0.7025], ["Al", 0.88, 0.478, 0.9744], ["Al", 0.9613, 0.9493, 0.0565], ["Al", 0.4502, 0.8832, 0.1152], ["O", 0.0958, 0.9358, 0.1223], ["O", 0.9742, 0.7907, 0.7686], ["O", 0.3236, 0.0988, 0.5983], ["O", 0.413, 0.0514, 0.3603], ["Al", 0.9857, 0.1229, 0.6379], ["O", 0.0438, 0.6976, 0.5398], ["N", 0.4248, 0.3483, 0.5989], ["Al", 0.3024, 0.6486, 0.2395], ["Al", 0.5678, 0.0622, 0.3084], ["O", 0.291, 0.6479, 0.5698], ["O", 0.7184, 0.9603, 0.9884], ["O", 0.9248, 0.0527, 0.4105], ["O", 0.6653, 0.4438, 0.6882], ["Al", 0.6332, 0.8694, 0.8918], ["Al", 0.2184, 0.0186, 0.07], ["O", 0.0239, 0.1924, 0.2225], ["Al", 0.5829, 0.1727, 0.8105], ["Al", 0.3783, 0.902, 0.3661], ["N", 0.6877, 0.981, 0.3693], ["O", 0.8362, 0.0754, 0.6436], ["O", 0.8734, 0.4256, 0.5355], ["O", 0.4337, 0.5564, 0.7532], ["La", 0.3681, 0.248, 0.9846], ["O", 0.7576, 0.7842, 0.8524], ["La", 0.0235, 0.7213, 0.2349], ["O", 0.5786, 0.3921, 0.1817], ["Al", 0.4964, 0.7166, 0.3504], ["Al", 0.7001, 0.3836, 0.8366], ["N", 0.7948, 0.6462, 0.6304], ["La", 0.1908, 0.5154, 0.9866], ["La", 0.2264, 0.3521, 0.6839], ["O", 0.8682, 0.0158, 0.1688], ["O", 0.5458, 0.3407, 0.8413], ["Al", 0.7245, 0.5939, 0.317], ["O", 0.2602, 0.8883, 0.4776], ["Al", 0.064, 0.1256, 0.9031], ["Al", 0.4785, 0.6449, 0.8813], ["O", 0.7232, 0.458, 0.9772], ["Al", 0.8406, 0.9728, 0.3216], ["N", 0.6076, 0.1521, 0.626], ["Al", 0.0483, 0.2901, 0.0945], ["O", 0.4237, 0.1698, 0.7806], ["O", 0.2957, 0.1066, 0.1612], ["O", 0.9877, 0.9893, 0.9029], ["O", 0.3272, 0.6822, 0.9029], ["Al", 0.1637, 0.619, 0.4936], ["O", 0.1821, 0.6573, 0.3442], ["O", 0.2606, 0.3676, 0.8693], ["Al", 0.2062, 0.3866, 0.248], ["O", 0.1198, 0.4749, 0.5435], ["O", 0.175, 0.8553, 0.8736], ["O", 0.6755, 0.612, 0.1711], ["N", 0.9835, 0.4377, 0.0868], ["Al", 0.0661, 0.9089, 0.7891], ["O", 0.8894, 0.8312, 0.3328], ["N", 0.7068, 0.8699, 0.6054], ["Al", 0.2085, 0.021, 0.5375], ["O", 0.9298, 0.6108, 0.9171], ["O", 0.1772, 0.0876, 0.3956], ["Al", 0.676, 0.2849, 0.2172], ["O", 0.5372, 0.1372, 0.9628], ["O", 0.1939, 0.328, 0.1052], ["O", 0.4243, 0.5871, 0.3385], ["Al", 0.6866, 0.0162, 0.663], ["O", 0.2786, 0.508, 0.1886], ["La", 0.3531, 0.9843, 0.8034], ["Al", 0.6124, 0.5082, 0.0812], ["O", 0.5636, 0.7464, 0.7958], ["N", 0.4782, 0.8239, 0.4663]]}, "run_times": ["r²SCAN and HSE06 on the channel's crystal in our DFT code (8 atoms): 8 s on 16 vCPUs (Intel Xeon).", "melt and quench of the insulator on the channel with PET-MAD, 10 runs (290 atoms): 1,246 to 1,820 s each on 16 vCPUs (AMD EPYC).", "r²SCAN relaxation of the stack in our DFT code, 10 runs (386 atoms): 142 to 426 s each on 16 vCPUs (AMD EPYC, Intel Xeon).", "melt, quench and vibrations of the glass with PET-MAD, on its energy's gradient, 6 runs (118 atoms): 2,925 to 10,818 s each on 4 vCPUs (AMD EPYC).", "r²SCAN relaxation of the glass in our DFT code, 6 runs (118 atoms): 113 to 396 s each on 16 vCPUs (AMD EPYC, Intel Xeon).", "levels of the glass in our DFT code, once with HSE06 and twice with dielectric-dependent PBE0, 6 runs (118 atoms): 225 to 606 s each on 16 vCPUs (AMD EPYC, Intel Xeon)."]}